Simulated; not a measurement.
{"material": "amorphous Zr₆₃Si₃₁Hf₆ oxide", "nominal_atomic_percent": {"Hf": 2.0, "O": 66.67, "Si": 10.33, "Zr": 21.0}, "how_its_cells_were_made": "The learned potential PET-MAD-S 1.6 cooled 6 melts of about 100 atoms (starting temperature 3400 to 4100 K) at 74 to 90 K/ps, with its pressure corrected to DFT's, to 45% of their starting temperature, and then to 300 K in a few ps. VASP, in r²SCAN+rVV10 without spin, then relaxed each glass's atoms and volume at 0 K. Springs kept the hot anions from pairing. So fast a quench leaves more disorder than a real glass has, and the composition may really crystallise or unmix.", "cells": 6, "density": {"method": "The volume that VASP's r²SCAN+rVV10 gave after the learned potential's quench.", "known_error": "It was 4% from the measured density (root mean square) in 45 oxide glasses and dense films.", "g_per_cm3": 4.62}, "thermal_conductivity": {"method": "Calculated by the harmonic theory of Allen and Feldman, in r²SCAN+rVV10 without spin, by our plane-wave PAW DFT code. That relaxed each cell's atoms again at its volume, to 0.003 eV/Å, and found its force constants by perturbation theory, at 500 eV and Γ. They were interpolated to 4×4×4 wavevectors, with the long-ranged forces of the Born charges. A mode's diffusivity sums its couplings to the others by the heat flux, and we gave that sum's delta function a Gaussian's standard deviation of 1.2 to 1.3 meV, which is four spacings of the lower half of the modes. The modes have Bose–Einstein statistics, and the structure is frozen at every temperature. Anharmonicity, the long free paths of sound waves, any electrons' heat and a film's interfaces are left out.", "known_error": "It usually reads low, and it failed its check on films. For about 55 bulk oxide glasses at room temperature, it gave a median 0.8 of the measured value, and 0.65 to 1.1 for eight in ten. About a quarter of those were measured as diffusivities, which we multiplied by our own heat capacities. For 19 oxide and nitride films the median was 0.8 too, but that range was 0.5 to 1.6, and it predicted the changes between one laboratory's films no better than assuming none. In–Zn and In–Ga–Zn oxides read 0.45 to 0.75, and no oxide of Hf or Zr could be checked. Other temperatures are nearly unchecked, and the cold values can be much lower still, as Si₃N₄'s was at 100 K.", "numerical_tests": "In tests on three to fourteen oxide cells each, other k-points, a higher cutoff or HSE06 moved the value at 300 K by under 2%. Twice the atoms moved Al₂O₃'s by 2%, and SiO₂'s by −1 ± 8%. VASP's force constants, with our own sum, agreed within 3% in two cells.", "at_300_k_w_per_m_k": 0.824, "its_standard_error_over_the_cells": 0.01, "by_cell_at_300_k_w_per_m_k": {"1": 0.832, "2": 0.794, "3": 0.802, "4": 0.812, "5": 0.844, "6": 0.859}, "thermal_diffusivity_at_300_k_mm2_per_s": 0.368, "by_temperature_w_per_m_k": {"100 K": 0.411, "150 K": 0.572, "200 K": 0.686, "250 K": 0.766, "300 K": 0.824, "400 K": 0.898, "500 K": 0.94, "600 K": 0.967}}, "minimum_thermal_conductivity": {"method": "Cahill and Pohl's formula, for comparison, with the speeds of sound from Voigt's averages of VASP's r²SCAN+rVV10 elastic constants. For those a learned potential proposed how the ions follow a strain.", "known_error": "For about 75 oxides and nitrides, the value at 300 K was a median 1.0 times the measured one, and 0.7 to 1.6 for eight in ten. Such cells' Young's moduli average about a fifth under the measured ones, so the speeds are probably a tenth low.", "longitudinal_and_transverse_speeds_km_per_s": [5.34, 2.92], "at_300_k_w_per_m_k": 0.99, "at_high_temperature_w_per_m_k": 1.1}, "thermodynamics": {"method": "Our harmonic sums over the same r²SCAN+rVV10 modes of our DFT code, at constant volume.", "known_error": "They weren't checked against measurements. They leave out anharmonicity, expansion, the glass transition and the configurational entropy.", "heat_capacity_j_per_g_k": {"100 K": 0.187, "150 K": 0.292, "200 K": 0.374, "250 K": 0.437, "300 K": 0.485, "400 K": 0.55, "500 K": 0.59, "600 K": 0.616}, "vibrational_entropy_at_300_k_j_per_k_and_mole_of_atoms": 17.6, "zero_point_energy_mev_per_atom": 79.2}, "vibrations": {"method": "Our sums over the same harmonic r²SCAN+rVV10 modes and Allen–Feldman diffusivities of our DFT code, with the cells pooled. A participation ratio is 1 where all atoms share a mode's energy equally.", "known_error": "They weren't checked against measurements. In four cells of various glasses, VASP's wavenumbers agreed within about 5 cm⁻¹ (root mean square). So small a cell describes the lowest band poorly, and overstates a localised mode's participation ratio.", "columns": ["per cent of the modes", "their mean diffusivity in mm²/s", "per cent of the conductivity at 300 K", "their mean participation ratio at Γ", "per cent of the infrared intensity at Γ, by the Born charges of every cell"], "by_wavenumber_per_cm": {"0 to 100": [6.6, 0.707, 17.9, 0.26, 0.7], "100 to 200": [16.2, 0.467, 28.0, 0.37, 3.9], "200 to 300": [16.8, 0.361, 20.7, 0.43, 12.0], "300 to 400": [14.7, 0.288, 13.0, 0.41, 16.1], "400 to 500": [12.5, 0.263, 8.8, 0.35, 17.8], "500 to 600": [10.6, 0.26, 6.2, 0.32, 12.9], "600 to 700": [5.4, 0.287, 2.9, 0.23, 6.5], "700 to 800": [4.4, 0.167, 1.1, 0.16, 4.9], "800 to 900": [4.0, 0.114, 0.5, 0.09, 7.0], "900 to 1000": [4.6, 0.139, 0.6, 0.11, 8.1], "1000 to 1100": [3.3, 0.18, 0.4, 0.08, 8.4], "1100 to 1200": [0.8, 0.12, 0.0, 0.04, 1.7]}}, "dielectric_response": {"method": "Perturbation theory in r²SCAN+rVV10 by our DFT code, on a shifted 2×2×2 mesh, with the ions' part from the harmonic modes at Γ. One soft mode can dominate that part in a cell, so these are medians over every cell.", "known_error": "These weren't themselves checked against measurements. In 356 oxide cells both constants were a median 2% above those of a method in VASP, whose static constant erred by about 25% against measured oxides. That one was 1.6 to 1.8 times too high for five of nine films with much La or Zr, and only 0.4 to 0.6 of the four highest measured constants, those of Nb₂O₅, SrTa₂O₆, LaLuO₃ and a bismuth borate.", "electronic_dielectric_constant": 3.75, "static_dielectric_constant": 15.3, "mean_born_charges_e": {"Hf": 4.85, "O": -2.25, "Si": 3.54, "Zr": 4.98}}, "run_times": ["r²SCAN+rVV10 relaxation, perturbation theory with a field and Allen–Feldman sums in our DFT code, 6 runs (99 to 102 atoms): 552 to 635 s each on 16 vCPUs (AMD EPYC)."]}